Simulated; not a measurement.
{"formula": "Ag4InGa2", "space_group": "P1", "property": "electric field gradients and quadrupole couplings", "method": {"name": "r²SCAN", "program": "dft", "known_error": "In our tests on 74 crystals, 83 quadrupole couplings of various elements lay typically 10% from the measured ones, and within 25% four times in five, though small ones can be far off."}, "notes": ["The gradients are for atoms at rest. Vzz is the tensor's principal value of largest size. A coupling is the size of eQVzz/h, for the isotope's tabulated quadrupole moment Q (Stone, IAEA, INDC(NDS)-0833, 2021). A site's number counts its element's sites in the structure's order.", "Spin–orbit coupling is left out, which can move the gradients at and beside In. In our tests it moved some heavy elements' by next to nothing, and Bi's in Bi₂Se₃ by over half."], "caution": "Some of these results are doubtful; see the notes after them.", "structure": {"cell": {"a": 6.055, "b": 7.019, "c": 7.395, "alpha": 116.16, "beta": 108.16, "gamma": 96.84}, "sites": [["Ag", "1a", 0, 0, 0], ["Ag", "1a", 0.1268, 0.8406, 0.6143], ["Ag", "1a", 0.2922, 0.482, 0.649], ["Ag", "1a", 0.3757, 0.064, 0.3954], ["Ag", "1a", 0.4552, 0.6559, 0.1203], ["Ag", "1a", 0.5701, 0.2585, 0.8578], ["Ag", "1a", 0.7932, 0.4809, 0.6551], ["Ag", "1a", 0.8736, 0.0582, 0.3953], ["In", "1a", -0.0365, 0.6651, 0.1245], ["In", "1a", 0.6081, 0.8162, 0.5824], ["Ga", "1a", 0.0852, 0.2708, 0.8355], ["Ga", "1a", 0.4076, 0.3467, 0.2396], ["Ga", "1a", 0.5063, 0.9504, 0.9964], ["Ga", "1a", 0.8931, 0.3766, 0.2815]], "relaxed_in": "r²SCAN", "starting_structure": "a calculated one from the Alexandria database"}, "values": {"sites": {"Ag1": {"Vzz_1e21_V_per_m2": 3.93, "asymmetry": 0.18}, "Ag2": {"Vzz_1e21_V_per_m2": -2.3, "asymmetry": 0.26}, "Ag3": {"Vzz_1e21_V_per_m2": -1.99, "asymmetry": 0.62}, "Ag4": {"Vzz_1e21_V_per_m2": 2.39, "asymmetry": 0.28}, "Ag5": {"Vzz_1e21_V_per_m2": 6.73, "asymmetry": 0.43}, "Ag6": {"Vzz_1e21_V_per_m2": 3.13, "asymmetry": 0.64}, "Ag7": {"Vzz_1e21_V_per_m2": 1.37, "asymmetry": 0.3}, "Ag8": {"Vzz_1e21_V_per_m2": -1.76, "asymmetry": 0.75}, "In1": {"Vzz_1e21_V_per_m2": 12.0, "asymmetry": 0.36, "isotope": "115In", "quadrupole_coupling_size_MHz": 224, "highest_NQR_line_MHz": 36.9}, "In2": {"Vzz_1e21_V_per_m2": 7.72, "asymmetry": 0.99, "isotope": "115In", "quadrupole_coupling_size_MHz": 144, "highest_NQR_line_MHz": 22.0}, "Ga1": {"Vzz_1e21_V_per_m2": 4.77, "asymmetry": 0.22, "Vzz_axis": "towards a neighbouring Ag", "isotope": "69Ga", "quadrupole_coupling_size_MHz": 19.7, "highest_NQR_line_MHz": 9.93}, "Ga2": {"Vzz_1e21_V_per_m2": 5.26, "asymmetry": 0.79, "Vzz_axis": "at 85° to its shortest bond (to Ag)", "isotope": "69Ga", "quadrupole_coupling_size_MHz": 21.8, "highest_NQR_line_MHz": 12.0}, "Ga3": {"Vzz_1e21_V_per_m2": 5.34, "asymmetry": 0.68, "Vzz_axis": "at 87° to its shortest bond (to Ag)", "isotope": "69Ga", "quadrupole_coupling_size_MHz": 22.1, "highest_NQR_line_MHz": 11.9}, "Ga4": {"Vzz_1e21_V_per_m2": 6.0, "asymmetry": 0.35, "Vzz_axis": "at 77° to its shortest bond (to Ag)", "isotope": "69Ga", "quadrupole_coupling_size_MHz": 24.8, "highest_NQR_line_MHz": 12.7}}}, "ground_state": {"method": "r²SCAN", "program": "dft", "energy_above_hull_meV_per_atom": 61, "magnetic_order": "none"}, "notes_on_the_results": {"notes": ["By Löwdin's projections, Ga2's p orbital along the axis of Vzz holds 0.67 electrons, and the two across it 0.83 each on average; Ga3's p orbital along the axis of Vzz holds 0.70 electrons, and the two across it 0.85 each on average; Ga4's p orbital along the axis of Vzz holds 0.66 electrons, and the two across it 0.84 each on average. These counts move charge from anions to cations, so they compare only between sites with like neighbours, and to about 0.03 electron. In our tests an imbalance of under 0.2 electron followed the gradient poorly.", "At Ag1, Ag2, Ag3, Ag4, Ag5, Ag6, Ag7, Ag8, In1 and In2, a coarser mesh of k-points may change the gradient by up to a quarter, or by 0.04 × 10²¹ V/m² where it is small.", "Where the asymmetry is near 1, Vzz's sign and axis say little.", "The remaining notes are on the crystal's structure and ground state.", "The crystal's relaxation moved far from the starting structure."]}, "run_times": {"this_property": ["r²SCAN single point with electric field gradients, 2 runs (14 atoms): 82 s (392 k-points) and 3.1 min (792 k-points) on 16 vCPUs (Intel Xeon).", "r²SCAN single point (14 atoms, 336 k-points): 2.0 min on 16 vCPUs (Intel Xeon).", "Together these used 1.7 vCPU-hours."]}}